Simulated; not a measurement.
{"formula": "LiPbGdSe3", "space_group": "C2/m", "property": "effective masses", "method": {"name": "r²SCAN+rVV10 without spin–orbit coupling or phonons, as the bare bands' conductivity masses, averaged over each edge's carriers at 300 K", "program": "The DFT code and BoltzTraP2 26.3.1", "known_error": "We have no test on magnets, whose masses depend strongly on the functional."}, "notes": ["A carrier's mass is the harmonic mean over directions.", "The distance to the next band is the least at one k-point, among the states within 0.1 eV of the edge.", "Spin–orbit coupling on its heavy atoms can change the masses markedly.", "The moments are held in their order, which a real crystal may have lost at 300 K. Another order, even of nearly the same energy, can halve or double a heavy mass.", "The remaining notes are on the crystal's structure and ground state.", "Without spin–orbit coupling, the gap in r²SCAN+rVV10 of a compound of Pb, Bi or Po can be far wider than the real one, as it is in PbTe and Bi₂Te₃.", "With spin–orbit coupling a gap in r²SCAN+rVV10 is usually too narrow, so it needn't be nearer the real one than the gap without.", "r²SCAN+rVV10 can choose the wrong magnetic order, or give one to a crystal that really has none."], "caution": "The crystal's structure or ground state is in some doubt; see the notes after the results.", "values": {"electron_mass_mₑ": 0.41, "electron_masses_by_direction_mₑ": {"along b": 0.27, "at 11° from a": 0.47, "at 11° from the normal to the ab plane": 0.7}, "electron_density_of_states_mass_mₑ": 0.41, "effective_density_of_conduction_states_at_300_K_per_cm3": 6.6e+18, "distance_to_the_next_conduction_band_of_its_spin_eV": 0.23, "hole_mass_mₑ": 0.52, "hole_masses_by_direction_mₑ": {"along a": 0.34, "along b": 0.47, "normal to the ab plane": 1.4}, "hole_density_of_states_mass_mₑ": 0.72, "effective_density_of_valence_states_at_300_K_per_cm3": 1.5e+19, "distance_to_the_next_valence_band_of_its_spin_eV": 0.01}, "structure": {"cell": {"a": 17.71, "b": 4.093, "c": 8.638, "beta": 104.02}, "sites": [["Li", "4i", -0.0005, 0, 0.6968], ["Pb", "4i", 0.3675, 0, 0.937], ["Gd", "4i", 0.3342, 0, 0.4096], ["Se", "2a", 0, 0, 0], ["Se", "2d", 0, 0.5, 0.5], ["Se", "4i", 0.1666, 0, 0.3553], ["Se", "4i", 0.1754, 0, 0.8232]], "relaxed_in": "r²SCAN+rVV10", "starting_structure": "a calculated one from the Open Quantum Materials Database"}, "ground_state": {"method": "r²SCAN+rVV10", "program": "dft", "energy_above_hull_meV_per_atom": 41, "magnetic_order": "antiferromagnetic"}, "notes_on_the_results": {"notes": ["The magnetic cell is twice as large as the crystal's primitive cell. That folds the bands, so the next band can be the same one, brought from another wavevector.", "The remaining notes are on the crystal's structure and ground state.", "The ground state's band edges weren't searched for again with spin–orbit coupling, so its gap with that may be too wide."]}, "run_times": {"this_property": ["r²SCAN+rVV10 single point with band energies, 6 runs (24 atoms, 80 k-points, spin-polarised): from 52 s (bands at 28 k-points) to 4.8 min (bands at 320 k-points) on 16 vCPUs (Intel Xeon), summing to 18 min.", "BoltzTraP2, band interpolation and Boltzmann transport (24 atoms, 18 bands, 693 irreducible k-points): 20 s on 4 vCPUs (AMD EPYC).", "Together these used 4.9 vCPU-hours."]}}